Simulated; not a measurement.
{"property": "adsorption energy", "adsorbate": "EtSH", "adsorbate_name": "ethanethiol", "adsorbate_formula": "C2H6S", "surface": "bare Ru(0001)", "series": ["Adsorption of H2S and the thiols, RSH, on bare Ru(0001), changing the group R", "Adsorption of ethyl compounds, EtX, on bare Ru(0001), changing the head group X", "Adsorption of EtSH on the close-packed faces of bare metals, changing the metal", "Adsorption of EtSH on the metals, nitrides and oxides that meet in selective deposition, changing the surface", "Adsorption of EtSH on Ru(0001), changing how the surface is ended"], "definition": "The energy of the slab with one adsorbate, less those of the relaxed clean slab and the free adsorbate, so that a negative one means binding. It has no zero-point, thermal or spin–orbit term.", "method": "Plane-wave PAW DFT, with a dipole correction and Gaussian smearing of 0.2 eV, extrapolated to none. r²SCAN+rVV10 relaxed the slabs at a cutoff of 570 eV with a shifted 2×2 mesh, and their energies are single points with a shifted 3×3 mesh. rev-vdW-DF2 and vdW-DF2 each relaxed the lowest structure and its references again, with no search of its own (so a looser form may be lower in it) and with the slab scaled to its own lattice, at 510 eV (570 for vdW-DF2). The free adsorbate is in a box, at Γ with 0.01 eV of smearing, relaxed from a conformer that the learned potential OrbMol chose. The DFT code's cutoffs are the middle of a smooth edge, and its single points have its search for lower electronic states. The slab's runs have no spin.", "slab": "The slab was cut from the bulk crystal, with 4 atomic layers. The lowest 2 are held at the bulk's places. Its cell has 64 Ru, and one adsorbate on one side, which is 0.99 per nm².", "search": "The learned potential PET-MAD with D3 and another learned potential proposed poses from 240 starts and 48 further moves. DFT took a few steps in 12 trials, and went on to relax 4. The search was for the whole molecule, and didn't look for its reactions, whose products may lie much lower. Starts were put in contact, so a barrier may lie between the gas and a structure here.", "known_errors": "Against 16 measured energies of NH₃ and small organic molecules on Cu, Ag, Au and Pt, r²SCAN+rVV10 failed our check. It missed them by 0.22 eV on average (31% of their mean), always binding too strongly, and changes between like cases by 0.22 eV (42%). The other methods' errors in the energies were 11% in rev-vdW-DF2, 34% in vdW-DF2 and 55% in RPBE (4 cases). Against the RPA on its own structures, on Cu, Ru, Mo and TiN, r²SCAN+rVV10 bound molecules more strongly by 0.42 eV on average (44%, in 38 cases), and atoms and radicals by 0.45 eV (12%, in 17). rev-vdW-DF2 did so by 21% and 13%. In 70 random cases, two searches that were at least as thorough as this one differed by over 0.05 eV in five (by up to 1.2 eV, or about 50%), and in a sixth only one of them found a minimum with the molecule whole. So a lower structure is missed in a few per cent or more. In 25 cases, 1.3 to 2 times the area moved the energy by 0.02 eV on average (1%), and 0.19 at most. On ten metallic faces two more held layers moved CO's and O's energies by 0.06 eV on average (2%), and by 0.13 at most.", "adsorption_energy_eV": {"r²SCAN+rVV10": -1.94, "rev-vdW-DF2": -1.72, "vdW-DF2": -0.93}, "agreement": "The 3 functionals agree on the sign. They span 1.01 eV, or 52% of r²SCAN+rVV10's value.", "lower_product_from_another_start": {"about": "So in r²SCAN+rVV10 the whole adsorbate is at best metastable. The barrier to this wasn't calculated and may be high, and other products may lie lower.", "binding": "It is split into C2H5S (bonded to the surface's Ru) and H (bonded to the surface's Ru). Within the adsorbate 1 S–H bond opened.", "energy_from_the_same_zero_eV": {"r²SCAN+rVV10": -3.37, "rev-vdW-DF2": -3.06, "vdW-DF2": -2.03}}, "log10_of_the_desorption_rate_per_s": {"about": "Only an estimate, which takes the binding energy for the barrier. Its prefactor of 1e16 per second is assumed, and could be off by two or three powers of ten. Each 0.1 eV of error in the energy is about another, and r²SCAN+rVV10 mostly binds too strongly, so the true rate is probably higher, and may lie outside the range. A reaction may come first.", "150 °C": {"r²SCAN+rVV10": -7, "range_over_the_functionals": [-7, 5]}, "300 °C": {"r²SCAN+rVV10": -1, "range_over_the_functionals": [-1, 8]}}, "in_r²SCAN+rVV10": {"geometry": {"about": "A bond here is a distance within 0.4 Å of the sum of two covalent radii, or 0.3 Å with H.", "binding": "Its S is bonded to 2 Ru of the surface.", "bonds_to_the_surface": {"adsorbate S (which had bonds to 1 C and 1 H) to surface Ru": {"ang": [2.3, 2.31], "bond_index_ICOBI": [0.43, 0.42]}}, "height_of_its_lowest_S_over_the_outermost_Ru_ang": 1.92, "its_most_changed_bonds_free_and_adsorbed_ang": {"S–H": [[1.343, 1.363]], "S–C": [[1.822, 1.838]]}, "angles_free_and_adsorbed_deg": {"at its bonded S": [[96.6], [95.8]]}, "largest_move_in_the_slab_but_for_H_ang": {"Ru": 0.07}, "shortest_distance_to_its_periodic_images_ang": 7.46}, "parts_of_the_energy_eV": {"straining_the_slab": 0.11, "straining_the_adsorbate": 0.03, "joining_the_two_in_those_shapes": -2.08}, "rVV10's_term_within_the_whole_eV": -0.43, "bader_charges_e": {"net_on_the_adsorbate's_atoms": 0.01, "at_its_closest_bonds_before_and_after": {"adsorbate S (which had bonds to 1 C and 1 H)": [0.0, -0.08], "surface Ru": [-0.06, 0.02]}}, "dipole_of_the_free_adsorbate_debye": 1.72, "work_function_clean_and_covered_eV": [5.15, 4.01], "d_band_centre_of_the_clean_site_from_the_fermi_level_eV": {"Ru": -1.59}, "other_relaxed_structures": [{"binding": "Its S is bonded to 2 Ru of the surface.", "closest_bonds": ["adsorbate S (which had bonds to 1 C and 1 H) to surface Ru, 2.31 Å", "adsorbate S (which had bonds to 1 C and 1 H) to surface Ru, 2.31 Å"], "energy_from_the_same_zero_eV": -1.87}], "structure": {"about": "In Å, from the slab's nearest atom, with z along the outward normal.", "cell_ang": [[10.788, 0.0, 0.0], [-5.394, 9.343, 0.0], [0.0, 0.0, 27.0]], "adsorbate": ["C 0.10 1.39 3.78", "C -1.26 1.33 3.13", "S -1.35 0.00 1.87", "H 0.13 2.20 4.51", "H 0.35 0.46 4.29", "H 0.87 1.58 3.02", "H -2.08 1.13 3.83", "H -1.50 2.24 2.57", "H -1.31 -1.04 2.75"], "nearest_atoms_of_the_slab": ["Ru 0.00 0.00 0.00", "Ru -2.72 0.01 0.01", "Ru -1.36 2.39 -0.06", "Ru -1.36 -2.40 -0.07", "Ru 1.35 2.34 -0.06", "Ru -4.07 2.34 -0.06", "Ru -2.71 4.67 -0.06", "Ru -0.01 4.67 -0.06", "Ru 2.70 -0.01 -0.06", "Ru -1.36 0.77 -2.11"]}}, "as_the_other_functionals_relaxed_it": {"rev-vdW-DF2": {"lattice_longer_by_percent": 0.5, "bond_from_its_S_to_Ru_ang": 2.32}, "vdW-DF2": {"lattice_longer_by_percent": 3.6, "bond_from_its_S_to_Ru_ang": 2.44}}, "orbital_levels_from_the_vacuum_eV": {"about": "An empty level within 1.2 eV of the vacuum is left out.", "r²SCAN+rVV10": {"free_adsorbate": {"highest_filled": -5.78}}}, "runs_below": "They are those on the slab with its adsorbate, and any that ran out of memory. The references' had like inputs, and are left out with their warnings. The first steps were stopped after six on purpose, which the DFT code can call a failure.", "run_times": ["relaxations with a learned potential, and not DFT (73 atoms): 24 s on one shared H100.", "search for poses with the learned potential PET-MAD-S 1.6.0 and D3 (73 atoms): 790 s on 16 vCPUs (AMD EPYC).", "r²SCAN+rVV10 first steps from several poses in the DFT code, 4 runs (73 atoms): 385 to 1,091 s each on 8 vCPUs (AMD EPYC, Intel Xeon).", "r²SCAN+rVV10 relaxation, 4 runs (73 atoms): 168 to 466 s each on 8 vCPUs (AMD EPYC).", "r²SCAN+rVV10 single point, 3 runs (73 atoms): 277 to 478 s each on 8 vCPUs (AMD EPYC).", "rev-vdW-DF2 relaxation, 2 runs (73 atoms): 107 to 178 s each on 8 vCPUs (AMD EPYC).", "rev-vdW-DF2 single point, 2 runs (73 atoms): 75 to 98 s each on 8 vCPUs (AMD EPYC).", "vdW-DF2 relaxation, 2 runs (73 atoms): 307 to 430 s each on 8 vCPUs (AMD EPYC).", "vdW-DF2 single point, 2 runs (73 atoms): 76 to 79 s each on 8 vCPUs (AMD EPYC)."]}